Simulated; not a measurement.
{"formula": "CoPt9Cu2", "space_group": "P4/mmm", "property": "magnetic moments under pressure", "method": {"name": "r²SCAN, from cells of slightly less and more volume with the shape and atoms relaxed, at 0 K", "program": "dft", "known_error": "In our tests of r²SCAN on three strongly magnetic metals, the net moment's fall with pressure was within 12% of the measured one in two of them, but three times too small in YFe₂, and in 29 crystals whose d ln m/d ln V was 1 or more, another meta-GGA found no magnetic order in half, and typically differed by a factor of two in the rest."}, "notes": ["The values leave out spin–orbit coupling.", "The remaining notes are on the crystal's structure and ground state.", "r²SCAN puts the magnetic metals Cr, Fe and Co too low in energy beside many of their compounds, so one that has been made can seem unstable, most of all where that element is among its competing phases.", "r²SCAN can give a metal moments that are too large, or that the real one lacks, and can choose the wrong order."], "structure": {"cell": {"a": 3.866, "c": 11.596}, "sites": [["Co", "1a", 0, 0, 0], ["Pt", "1c", 0.5, 0.5, 0], ["Pt", "2e", 0, 0.5, 0.5], ["Pt", "2h", 0.5, 0.5, 0.333], ["Pt", "4i", 0, 0.5, 0.1664], ["Cu", "2g", 0, 0, 0.3343]], "relaxed_in": "r²SCAN", "starting_structure": "a calculated one from the Alexandria database"}, "values": {"log_moment_slope_with_log_volume": 0.4, "hydrostatic_bulk_modulus_GPa": 244}, "ground_state": {"method": "r²SCAN", "program": "dft", "energy_above_hull_meV_per_atom": 1, "magnetic_order": "antiferromagnetic"}, "notes_on_the_results": {"notes": ["With 2% less and more volume (steps of 0.02 in ln V), and the shape and atoms relaxed, in the same magnetic order, the pressure changes by +5.15 and −4.62 GPa, which is a bulk modulus of 244 GPa. Each 1% of volume changes a by 0.33% and c by 0.33%.", "The integral of the spin density's size, which is 0.23 μB per atom, changes by −0.83% when squeezed and by +0.77% when stretched, so d ln m/d ln V is 0.40."]}, "run_times": {"this_property": ["r²SCAN relaxation in a fixed cell, 6 runs (24 atoms, 270 k-points, spin-polarised): from 1.8 min (1 step) to 5.0 min (3 steps) on 16 vCPUs (Intel Xeon), summing to 17 min."]}}